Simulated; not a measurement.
{"formula": "C14H15N3O4S", "space_group": "P-1", "property": "relaxed structure and formation energy", "method": {"name": "r²SCAN+rVV10", "program": "dft", "known_error": "On molecular and organic crystals with hydrogen in our tests, none with a Hubbard U, it put 14 formation energies 0.1 eV per atom below their measured enthalpies, and made volumes 5% too small, on average. Its competing phases and elements may have used any of our builds. Put on one zero, their energies agreed within 0.13 meV per atom in nine of ten, but about one magnetic run in fifty ended in another state."}, "notes": ["The hull is built from a list of measured and predicted phases of these elements, in the same method. Most of those were relaxed by a learned potential and then loosely by DFT, which in a few left the potential's cell as it was.", "The formation energy leaves out zero-point energy, which matters with so much hydrogen, and in our tests those of compounds rich in N–H bonds lay 0.06 to 0.19 eV per atom below their measured enthalpies.", "The cohesive energy is relative to free atoms, and not to free molecules.", "An organic compound can lie far above the hull and still keep, since its bonds change only over high barriers.", "The groups are judged by their atoms' distances, and leave out bonds to metals.", "A label such as C1 counts that element's sites, in the structure's order.", "The formation energy is relative to graphite, H₂ molecules, O₂ molecules, N₂ molecules and orthorhombic S₈.", "Our list of phases has no other structure of this formula, so none was compared."], "caution": "Some of these results are doubtful; see the notes after them.", "structure": {"cell": {"a": 7.323, "b": 8.962, "c": 11.201, "alpha": 73.97, "beta": 75.17, "gamma": 83.31}, "sites": [["C", "2i", 0.0628, 0.1253, 0.1003], ["C", "2i", 0.115, 0.2507, -0.0036], ["C", "2i", 0.1417, 0.9758, 0.1037], ["C", "2i", 0.2503, 0.1977, 0.4247], ["C", "2i", 0.2534, 0.2281, 0.8912], ["C", "2i", 0.2676, 0.7014, 0.4993], ["C", "2i", 0.2777, 0.9539, 0.9975], ["C", "2i", 0.289, 0.3012, 0.5896], ["C", "2i", 0.319, 0.371, 0.7834], ["C", "2i", 0.3337, 0.0792, 0.8925], ["C", "2i", 0.368, 0.5636, 0.2054], ["C", "2i", 0.3764, 0.119, 0.3287], ["C", "2i", 0.3904, 0.6651, 0.3811], ["C", "2i", 0.4173, 0.3354, 0.658], ["H", "2i", 0.0465, 0.3638, -0.0023], ["H", "2i", 0.0924, 0.8804, 0.1856], ["H", "2i", 0.1344, 0.6445, 0.525], ["H", "2i", 0.1437, 0.122, 0.4934], ["H", "2i", 0.1451, 0.6323, 0.333], ["H", "2i", 0.1796, 0.304, 0.3786], ["H", "2i", 0.1941, 0.4481, 0.7712], ["H", "2i", 0.2361, 0.8267, 0.4835], ["H", "2i", 0.29, 0.0785, 0.2786], ["H", "2i", 0.3389, 0.838, 0.996], ["H", "2i", 0.3358, 0.6666, 0.5787], ["H", "2i", 0.3871, 0.4959, 0.9021], ["H", "2i", 0.4407, 0.0606, 0.8104], ["H", "2i", 0.4554, 0.0194, 0.3766], ["H", "2i", 0.4768, 0.1992, 0.2583], ["O", "2i", 0.1172, 0.9545, 0.6938], ["O", "2i", 0.1173, 0.3268, 0.6192], ["O", "2i", 0.1703, 0.7204, 0.8033], ["O", "2i", 0.3725, 0.2374, 0.4935], ["N", "2i", 0.0848, 0.8479, 0.7915], ["N", "2i", 0.2891, 0.627, 0.306], ["N", "2i", 0.4443, 0.4534, 0.8242], ["S", "2i", 0.2304, 0.5041, 0.1302]], "relaxed_in": "r²SCAN+rVV10", "before_relaxation": {"source": "a measured one from the Crystallography Open Database", "space_group": "P-1", "cell": {"a": 7.428, "b": 9.354, "c": 11.29, "alpha": 74.26, "beta": 75.42, "gamma": 82.89}, "sites": [["C", "2i", 0.0743, 0.1245, 0.1007], ["C", "2i", 0.1243, 0.2459, 0.0006], ["C", "2i", 0.1469, 0.9819, 0.0992], ["C", "2i", 0.2569, 0.206, 0.4275], ["C", "2i", 0.2579, 0.2257, 0.8946], ["C", "2i", 0.2694, 0.705, 0.49], ["C", "2i", 0.2767, 0.962, 0.9925], ["C", "2i", 0.2915, 0.3009, 0.5953], ["C", "2i", 0.3218, 0.3641, 0.7902], ["C", "2i", 0.3324, 0.083, 0.8913], ["C", "2i", 0.3692, 0.5733, 0.1981], ["C", "2i", 0.3845, 0.1346, 0.3314], ["C", "2i", 0.3928, 0.6699, 0.3731], ["C", "2i", 0.4193, 0.332, 0.6647], ["H", "2i", 0.0694, 0.34, 0.0041], ["H", "2i", 0.1098, 0.9018, 0.1677], ["H", "2i", 0.1576, 0.6525, 0.5133], ["H", "2i", 0.1655, 0.1375, 0.4834], ["H", "2i", 0.1736, 0.6531, 0.3138], ["H", "2i", 0.1917, 0.2945, 0.3864], ["H", "2i", 0.2117, 0.4308, 0.7781], ["H", "2i", 0.2379, 0.8101, 0.4742], ["H", "2i", 0.3126, 0.1037, 0.284], ["H", "2i", 0.3272, 0.8669, 0.9882], ["H", "2i", 0.3335, 0.675, 0.5576], ["H", "2i", 0.3953, 0.4997, 0.8803], ["H", "2i", 0.4208, 0.068, 0.8204], ["H", "2i", 0.4515, 0.0496, 0.3734], ["H", "2i", 0.4712, 0.2048, 0.2752], ["O", "2i", 0.0915, 0.9509, 0.6933], ["O", "2i", 0.1242, 0.3229, 0.6259], ["O", "2i", 0.1523, 0.7284, 0.7956], ["O", "2i", 0.3742, 0.2443, 0.4982], ["N", "2i", 0.0676, 0.8488, 0.7881], ["N", "2i", 0.2924, 0.6347, 0.2971], ["N", "2i", 0.446, 0.4412, 0.8325], ["S", "2i", 0.2325, 0.5152, 0.125]]}}, "values": {"formation_energy_eV_per_atom": -0.184, "energy_above_hull_meV_per_atom": 277, "cohesive_energy_eV_per_atom": 4.83, "band_gap_eV": 1.87, "gap_is_direct": true, "least_direct_gap_eV": 1.87, "density_g_per_cm3": 1.56, "volume_Å3_per_atom": 9.22, "magnetic_order": "none", "covalent_groups_of_non_metals_per_formula_unit": {"C14H15N3O4S": 1}, "dimensions_of_bonding": 0, "is_polar": false, "nearest_neighbours_Å": {"H–N": 1.02, "C–H": 1.08, "C–O": 1.23, "O–N": 1.23, "C–N": 1.33, "C–C": 1.36, "C–S": 1.68}, "neighbours": {"C1 and C13": "2 C at 1.36 to 1.49 Å and 1 N at 1.38 to 1.46 Å", "C2, C3, C7 and C10": "1 H at 1.08 to 1.09 Å and 2 C at 1.38 to 1.39 Å (C–C–C 118 to 121°)", "C4": "2 H at 1.09 Å (109° apart), 1 O at 1.45 Å and 1 C at 1.51 Å (O–C–C 106°)", "C5 and C14": "3 C at 1.36 to 1.52 Å", "C6 and C12": "3 H at 1.08 to 1.09 Å and 1 C at 1.49 to 1.51 Å", "C8": "2 O at 1.23 and 1.33 Å and 1 C at 1.46 Å", "C9": "1 H at 1.09 Å, 1 N at 1.47 Å and 2 C at 1.51 and 1.52 Å", "C11": "2 N at 1.33 and 1.37 Å (116° apart) and 1 S at 1.68 Å", "H1, H2, H3, H4, H6, H7, H8, H9, H10, H11, H13, H14 and H15": "1 C at 1.08 to 1.09 Å", "H5": "1 N at 1.02 Å, facing 1 O at 1.88 Å (N–H···O 172°)", "H12": "1 N at 1.02 Å, facing 1 S at 2.54 Å (N–H···S 161°)", "O1 and O3": "1 N at 1.23 Å", "O2": "1 C at 1.23 Å", "O4": "2 C at 1.33 and 1.45 Å (117° apart)", "N1": "2 O at 1.23 Å (124° apart) and 1 C at 1.46 Å", "N2 and N3": "1 H at 1.02 Å and 2 C at 1.33 to 1.47 Å (C–N–C 124°)", "S": "1 C at 1.68 Å"}, "lowest_mixture_of_other_formulas": [{"formula": "(NH4)2CO3·H2O", "space_group": "Pnma", "share_of_atoms": 0.383, "formation_energy_eV_per_atom": -0.855, "structure_is_from": "OQMD"}, {"formula": "C", "share_of_atoms": 0.356}, {"formula": "(NH4)2S", "space_group": "Fm-3m", "share_of_atoms": 0.173, "formation_energy_eV_per_atom": -0.377, "structure_is_from": "OQMD"}, {"formula": "H2O", "space_group": "R-3", "share_of_atoms": 0.054, "formation_energy_eV_per_atom": -1.067, "structure_is_from": "the Materials Project"}, {"formula": "(NH4)2S5", "space_group": "P2_1/c", "share_of_atoms": 0.034, "formation_energy_eV_per_atom": -0.3, "structure_is_from": "the Materials Project"}], "energy_above_that_mixture_meV_per_atom": 277}, "measured": ["Measured at an unlisted temperature: a = 7.428 Å, b = 9.354 Å, c = 11.290 Å, α = 74.26°, β = 75.42° and γ = 82.89° (Acta Crystallographica E, 2006; COD 2211559). The relaxed volume is 6.5% smaller. In the measured cell, the relaxed fractional coordinates put every atom but H within 0.20 Å of its measured place, and every H within 0.34 Å. A measured place of H is often rough, above all where it was found with X-rays, which hardly see H and put it too near the atom that it is bonded to."], "notes_on_the_results": {"notes": ["DFT reaches this structure both by itself and after a learned potential has taken the relaxation's first steps. No distortion of lower symmetry was looked for, except any that an order of spins or orbitals brings, so the crystal may be unstable against one.", "Its volume ends 6% smaller than in the measured structure from which it began. The calculation leaves out thermal and zero-point expansion.", "The strongest bonds, judged by their lengths, form separate C₁₄H₁₅O₄N₃S groups, and the shortest contact between those is H–O at 1.88 Å. Between atoms other than H it is O–N at 2.89 Å.", "No moments survive from a start with parallel spins.", "The band gap is direct, at the zone-boundary point k = (0.5, 0, 0). The valence bands are as high at the zone-boundary point k = (0.5, 0, 0.5), to within 0.01 eV. Here k is in the reciprocal axes of the conventional cell.", "In our tests on crystals of molecules, so narrow a gap in r²SCAN+rVV10 was typically 25 to 40% narrower than HSE06's, which may itself be too narrow."]}, "run_times": {"relaxation_and_ground_state": ["The learned potential PET-MAD, first guess at the structure, which DFT may not use (74 atoms): 65 s on 4 vCPUs (Intel Xeon).", "r²SCAN+rVV10 single point, 2 runs (74 atoms, 18 k-points, spin-polarised): 13 to 24 s each on 16 vCPUs.", "r²SCAN+rVV10 relaxation, 3 runs (74 atoms): from 35 s (60 k-points, 2 steps) to 89 s (18 k-points, 16 steps) on 16 vCPUs, summing to 2.7 min.", "r²SCAN+rVV10 single point with band energies, 2 runs (74 atoms, 18 k-points): 14 s (bands at 39 k-points) and 19 s (bands at 82 k-points) on 16 vCPUs (AMD EPYC).", "Together these used 66 vCPU-minutes."]}}